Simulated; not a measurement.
{"formula": "Cs3AcBi2Se6", "space_group": "C2/m", "property": "orbital make-up of the electronic states", "method": {"name": "r²SCAN+rVV10, with Löwdin's projections of the states", "program": "our DFT code", "known_error": "In our tests on 61 crystals, our DFT code and VASP agreed within 0.05 eV on a centre and 1 point on a share nine times in ten, but another choice of orbitals often changes a share by 10 to 60% of itself, and typically moves a centre by 0.1 eV, or by 0.3 for an early metal's d and 0.7 for a metal's p."}, "notes": ["Our DFT code projects the states on free atoms' orbitals, made orthogonal by Löwdin's method, and our own script averages over energy, so counts and shares are approximate.", "A shell's centre is the mean energy of the middle 80% of its filled states, over all its element's atoms, and its marks are the means around their 10% and 90% points. Its count includes its share of the bonds, so a formally empty shell has one too.", "Energies are from the valence-band top, and states are counted down to −12 eV, or −17 for Cs 5p, Bi 6s, Bi 6p, Ac 6d and Se 4p. A shell may have gaps between its marks, so its centre is a mean and needn't be a level. Weight in a distant band can pull a mark far out, and the centre too.", "The shares of the highest filled and the lowest empty state are means over any states that are degenerate with them. Those within 0.3 eV can differ, since a flatter band nearby can outweigh that state.", "The rest of the states lies in shells that aren't named, such as most elements' outer s, or in no orbital, as between the atoms. Most metals' empty p shells aren't projected on, so their neighbours' counts and shares take in part of that weight.", "The empty d shell of Cs isn't projected on, so the other atoms' shares take in part of that weight.", "The d shell of Ac is wide enough to take in part of the neighbours' states, so its weight in the filled states can be too high.", "The f shell of Ac is empty in the free atom, so its count is mixed in from other states, and its weight in the filled states depends much on the projection.", "These states are calculated without spin–orbit coupling, which would split Bi 6p, Cs 5p and Se 4p.", "The remaining notes are on the crystal's structure and ground state.", "Without spin–orbit coupling, the gap in r²SCAN+rVV10 of a compound of Pb, Bi or Po can be far wider than the real one, as it is in PbTe and Bi₂Te₃.", "With spin–orbit coupling a gap in r²SCAN+rVV10 is usually too narrow, so it needn't be nearer the real one than the gap without."], "values": {"filled_shells": {"Cs 5p": {"electrons_per_atom": 6.0, "centre_eV": -8.08, "lower_mark_eV": -8.5, "upper_mark_eV": -7.9}, "Bi 6s": {"electrons_per_atom": 2.0, "centre_eV": -9.57, "lower_mark_eV": -12.4, "upper_mark_eV": -3.0}, "Bi 6p": {"electrons_per_atom": 2.2, "centre_eV": null, "lower_mark_eV": null, "upper_mark_eV": -1.8}, "Ac 6d": {"electrons_per_atom": 1.8, "centre_eV": null, "lower_mark_eV": null, "upper_mark_eV": -0.4}, "Ac 5f": {"electrons_per_atom": 0.5, "centre_eV": -2.62, "lower_mark_eV": -11.1, "upper_mark_eV": -0.2}, "Se 4p": {"electrons_per_atom": 4.8, "centre_eV": -1.22, "lower_mark_eV": -3.2, "upper_mark_eV": -0.3}}, "shares_within_0.3_eV_of_the_valence_band_top_percent": {"Se 4p": 80, "Bi 6s": 10, "Ac 6d": 4, "Ac 5f": 2, "the rest": 3}, "shares_within_0.3_eV_of_the_conduction_band_bottom_percent": {"Bi 6p": 54, "Se 4p": 22, "Ac 5f": 1, "Ac 6d": 1, "the rest": 21}, "shares_of_the_highest_filled_state_percent": {"Se 4p": 82, "Bi 6s": 12, "Ac 5f": 2, "Ac 6d": 1, "the rest": 4}, "shares_of_the_lowest_empty_state_percent": {"Bi 6p": 51, "Se 4p": 22, "Ac 5f": 1, "the rest": 26}}, "structure": {"cell": {"a": 7.623, "b": 13.203, "c": 8.738, "beta": 106.94}, "sites": [["Cs", "2a", 0, 0, 0], ["Cs", "4g", 0, 0.3359, 0], ["Bi", "4h", 0, 0.1668, 0.5], ["Ac", "2d", 0, 0.5, 0.5], ["Se", "4i", 0.2185, 0, 0.6949], ["Se", "8j", 0.2389, 0.3268, 0.6964]], "relaxed_in": "r²SCAN+rVV10", "starting_structure": "a calculated one from the Alexandria database"}, "ground_state": {"method": "r²SCAN+rVV10", "program": "our DFT code", "energy_above_hull_meV_per_atom": 3, "magnetic_order": "none"}, "notes_on_the_results": {"notes": ["Part of Bi 6p lies far down, among the s bands, which pull its lower mark down to −9.2 eV, and can pull its centre too, which comes out at −3.05 eV, so neither is given as a value.", "Part of Ac 6d lies far down, among the s bands, which pull its lower mark down to −11.8 eV, and can pull its centre too, which comes out at −3.15 eV, so neither is given as a value.", "The highest energy at which Cs 5p holds most of the states is −7.64 eV, and the next band begins 4.35 eV above that."]}, "run_times": {"this_property": ["Our DFT code, r²SCAN+rVV10 single point with density of states (12 atoms, 48 k-points, 567-point k-mesh for the density of states): 49 s on 16 vCPUs (AMD EPYC)."]}}